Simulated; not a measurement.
{"formula": "MgVI6", "space_group": "R-3m", "property": "electric field gradients and quadrupole couplings", "method": {"name": "r²SCAN+U+rVV10 (U = 1 eV on V)", "program": "dft", "known_error": "In our tests on 74 crystals, none a known magnet or with a U, 83 quadrupole couplings lay typically 10% from the measured ones, but small ones can be far off, and in four salts with nearly degenerate d orbitals Fe's Mössbauer splittings were mostly 1.6 to 3 times too large."}, "notes": ["The gradients are for atoms at rest. Vzz is the tensor's principal value of largest size. A coupling is the size of eQVzz/h, for the isotope's tabulated quadrupole moment Q (Stone, IAEA, INDC(NDS)-0833, 2021).", "Spin–orbit coupling is left out, which can move the gradients at and beside I. In our tests it moved some heavy elements' by next to nothing, and Bi's in Bi₂Se₃ by over half.", "The gradients are those of the magnetic state, whose order, uneven filling of the orbitals or slight distortion can give a site a gradient or an asymmetry that the structure's symmetry forbids. Where it makes a site's atoms differ, the largest is given. An NQR line leaves out the hyperfine field of that order, which would split it.", "The remaining notes are on the crystal's structure and ground state.", "In our tests on five chlorides and bromides, the gap in r²SCAN with a U was up to 1.5 eV too narrow.", "r²SCAN+U+rVV10 can choose the wrong magnetic order, or give one to a crystal that really has none."], "caution": "The crystal's structure or ground state is in some doubt; see the notes after the results.", "values": {"sites": {"Mg": {"Vzz_1e21_V_per_m2": -0.2, "asymmetry": 0.0, "isotope": "25Mg", "quadrupole_coupling_size_MHz": 0.961, "highest_NQR_line_MHz": 0.288}, "V": {"Vzz_1e21_V_per_m2": -7.58, "asymmetry": 0.0, "isotope": "51V", "quadrupole_coupling_size_MHz": 9.52, "highest_NQR_line_MHz": 2.04}, "I": {"Vzz_1e21_V_per_m2": 36.0, "asymmetry": 0.5, "Vzz_axis": "towards a neighbouring V", "isotope": "127I", "quadrupole_coupling_size_MHz": 599, "highest_NQR_line_MHz": 172}}}, "structure": {"cell": {"a": 14.412, "c": 6.852}, "sites": [["Mg", "3a", 0, 0, 0], ["V", "3b", 0, 0, 0.5], ["I", "18h", 0.0889, 0.9111, 0.2663]], "relaxed_in": "r²SCAN+U+rVV10 (U = 1 eV on V)", "starting_structure": "a calculated one from the Alexandria database"}, "ground_state": {"method": "r²SCAN+U+rVV10", "program": "dft", "energy_above_hull_meV_per_atom": 207, "magnetic_order": "antiferromagnetic"}, "notes_on_the_results": {"notes": ["By Löwdin's projections, I's p orbital along the axis of Vzz holds 1.63 electrons, and the two across it 1.87 each on average. These counts move charge from anions to cations, so they compare only between sites with like neighbours, and to about 0.03 electron. In our tests such counts followed large changes of a gradient, but not always those of about 10%.", "The remaining notes are on the crystal's structure and ground state.", "The electrons with a U may settle in several states, and this is the lowest that a search found in this cell."]}, "run_times": {"this_property": ["r²SCAN+U+rVV10 single point with electric field gradients (16 atoms, 64 k-points, spin-polarised): 37 s on 16 vCPUs (AMD EPYC).", "r²SCAN+U+rVV10 single point (16 atoms, 64 k-points, spin-polarised): 70 s on 16 vCPUs (Intel Xeon).", "Together these used 29 vCPU-minutes."]}}